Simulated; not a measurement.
{"formula": "Ba2AuSb", "space_group": "Fm-3m", "property": "phonon spectrum", "method": {"name": "harmonic phonons by finite displacements in r²SCAN+rVV10", "program": "The DFT code for the forces and phonopy 4.13 for the interpolation, with our own scripts for the force constants and sums", "known_error": "In our tests of r²SCAN on insulators without moments, the highest optical frequency at Γ, without any longitudinal shift, was typically 1.3% from the measured one (91 crystals) and the entropy at 298 K 1.2% (62), with nine in ten within about 6 and 4%, but one soft polar mode was 30% too low."}, "notes": ["The force constants are from frozen waves at 8 distinct wavevectors, on a superlattice that is at least 23 Å across.", "The LO–TO splitting is from Born charges and ε∞ found by perturbation theory with r²SCAN.", "The optical frequencies at Γ are without the shift of the longitudinal modes.", "The sums over the modes are given whether or not the crystal survives to each temperature, and leave out anharmonicity and thermal expansion.", "An instability between the calculated wavevectors could be missed, as could a weak one to a uniform strain.", "The Debye temperature is that of a Debye spectrum with the same mean frequency, and can lie far from the usual one, which rests on the sound waves.", "The dispersion's lines are in the reciprocal axes of the conventional cell, and run from Γ up to the wave that doubles the primitive cell. A point with * is interpolated, which is least sure for the lowest branches, and can make a real mode imaginary. At ζ = 0 the longitudinal modes have their shift for that direction.", "The values leave out spin–orbit coupling.", "The remaining notes are on the crystal's structure and ground state.", "Without spin–orbit coupling, a narrow gap in r²SCAN+rVV10 of a compound of Sb, Te, Hg or Tl can be too wide as well as too narrow."], "structure": {"cell": {"a": 8.199}, "sites": [["Ba", "8c", 0.25, 0.25, 0.25], ["Au", "4a", 0, 0, 0], ["Sb", "4b", 0.5, 0.5, 0.5]], "relaxed_in": "r²SCAN+rVV10", "starting_structure": "a calculated one from the Open Quantum Materials Database"}, "values": {"has_imaginary_modes": false, "highest_frequency_cm-1": 130, "optical_frequencies_at_gamma_cm-1": [43, 43, 43, 88, 88, 88, 103, 103, 103], "highest_longitudinal_frequency_at_gamma_cm-1": 130, "frequencies_at_zone_boundary_cm-1": {"L": [33, 33, 38, 52, 52, 74, 74, 78, 81, 106, 110, 110], "X": [33, 33, 37, 49, 49, 50, 58, 58, 99, 113, 113, 114]}, "dispersion_cm-1": {"(ζ, 0, 0)": {"ζ = 0": [0, 0, 0, 43, 43, 44, 88, 88, 88, 103, 103, 130], "ζ = 1/4*": [15, 15, 28, 42, 42, 50, 83, 83, 83, 106, 106, 130], "ζ = 1/2": [28, 28, 35, 41, 41, 70, 72, 74, 74, 110, 110, 127], "ζ = 3/4*": [34, 34, 37, 43, 43, 57, 65, 65, 89, 112, 112, 120], "ζ = 1": [33, 33, 37, 49, 49, 50, 58, 58, 99, 113, 113, 114]}, "(ζ, ζ, 0)": {"ζ = 0": [0, 0, 0, 43, 43, 44, 88, 88, 88, 103, 103, 130], "ζ = 1/4*": [21, 22, 33, 42, 47, 51, 77, 84, 88, 106, 106, 126], "ζ = 1/2": [30, 33, 35, 46, 53, 61, 74, 77, 93, 105, 109, 112], "ζ = 3/4*": [33, 36, 37, 52, 53, 54, 63, 71, 98, 101, 112, 113], "ζ = 1": [33, 33, 37, 49, 49, 50, 58, 58, 99, 113, 113, 114]}, "(ζ, ζ, ζ)": {"ζ = 0": [0, 0, 0, 43, 43, 44, 88, 88, 88, 103, 103, 130], "ζ = 1/8*": [15, 15, 24, 44, 44, 45, 86, 86, 86, 104, 104, 128], "ζ = 1/4": [26, 26, 35, 46, 46, 55, 81, 81, 84, 107, 107, 122], "ζ = 3/8*": [31, 31, 37, 50, 50, 70, 76, 76, 83, 109, 109, 112], "ζ = 1/2": [33, 33, 38, 52, 52, 74, 74, 78, 81, 106, 110, 110]}}, "density_of_states": {"bin_width_cm-1": 10, "percent_of_modes": [0, 1, 3, 21, 9, 13, 9, 9, 8, 3, 13, 10, 2, 0]}, "mean_frequency_cm-1": 69, "mean_frequency_by_element_cm-1": {"Ba": 74, "Au": 35, "Sb": 91}, "debye_temperature_of_the_mean_frequency_K": 131, "widest_gap_cm-1": 0, "zero_point_energy_meV_per_atom": 12.7, "vibrational_free_energy_meV_per_atom": {"50 K": 10, "100 K": -2, "200 K": -41, "298 K": -93, "600 K": -296, "1000 K": -626}, "vibrational_entropy_J_per_K_mol_atoms": {"50 K": 14.7, "100 K": 29.1, "200 K": 45.5, "298 K": 55.3, "600 K": 72.6, "1000 K": 85.4}, "isochoric_heat_capacity_J_per_K_mol_atoms": {"50 K": 18.0, "100 K": 22.7, "200 K": 24.4, "298 K": 24.7, "600 K": 24.9, "1000 K": 24.9}, "isochoric_specific_heat_at_298_K_J_per_g_K": 0.166, "mean_on_site_force_constant_N_per_m": {"Ba": 49, "Au": 15, "Sb": 64}, "rms_displacement_along_one_axis_at_298_K_Å": {"Ba": 0.122, "Au": 0.179, "Sb": 0.113}, "rms_displacement_along_one_axis_at_0_K_Å": {"Ba": 0.043, "Au": 0.05, "Sb": 0.042}}, "ground_state": {"method": "r²SCAN+rVV10", "program": "dft", "energy_above_hull_meV_per_atom": 13, "magnetic_order": "none"}, "notes_on_the_results": {"notes": ["The zone's boundary is listed only where a wave doubles the cell. The softest mode there has 97% of its kinetic energy on Au, and moves the atoms mostly across the wavevector. Au moves furthest.", "The spectrum has no gap wider than 6 cm⁻¹."]}, "run_times": {"this_property": ["r²SCAN+rVV10 single point, 3 runs (4 atoms, 256 k-points): 6 to 22 s each on 4 vCPUs (AMD EPYC), summing to 46 s.", "r²SCAN+rVV10 single point, 16 runs: from 13 s (8 atoms, 128 k-points) to 30 s (16 atoms, 64 k-points) on 16 vCPUs (AMD EPYC), summing to 5.8 min.", "r²SCAN DFPT permittivity and Born charges with their ground state (4 atoms, 6×6×6 k-mesh, 12×12×12 k-mesh for the density and further k-points of its own for the field's response): 96 s on 4 vCPUs (AMD EPYC).", "phonopy, phonon spectrum and thermal properties from given force constants (4 atoms): 2 s on 4 vCPUs (AMD EPYC).", "phonopy, phonon density of states from given force constants (4 atoms): 3 s on 4 vCPUs (AMD EPYC).", "phonopy, phonon dispersion from given force constants (4 atoms): 2 s on 4 vCPUs (AMD EPYC).", "Together these used 1.7 vCPU-hours."]}}